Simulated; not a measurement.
{"formula": "SrCaTi2O6", "space_group": "Pmc2_1", "property": "refractive index and optical absorption", "method": {"name": "r²SCAN by independent particles, moved to HSE06's gap, without excitons, local fields, phonons or spin–orbit coupling", "program": "dft", "known_error": "In our tests on 54 crystals with direct gaps over 1.2 eV, it missed the refractive index measured below the gap by 3% on average, while Abbe numbers were about a quarter too high, and absorption near the edge was often only half the measured."}, "notes": ["The onsets share the error of HSE06's gap. In our tests on 25 oxides of early transition metals to which it gave 2 to 4 eV, HSE06 missed the measured gap, mostly an edge of absorption, by 0.4 eV on average, and was usually too wide.", "The remaining notes are on the crystal's structure and ground state.", "The gap in r²SCAN is typically 20 to 30% too narrow, by our tests."], "structure": {"cell": {"a": 7.712, "b": 5.474, "c": 5.499}, "sites": [["Sr", "2a", 0, 0.2512, 0], ["Ca", "2b", 0.5, 0.2449, 0.0496], ["Ti", "4c", 0.255, 0.2541, 0.5239], ["O", "2a", 0, 0.2049, 0.5101], ["O", "2b", 0.5, 0.3168, 0.4894], ["O", "4c", 0.2286, 0.4738, 0.2286], ["O", "4c", 0.287, 0.0289, 0.783]], "relaxed_in": "r²SCAN", "starting_structure": "a calculated one from the Alexandria database"}, "values": {"refractive_index_at_long_wavelengths": 2.2, "electronic_permittivity": 4.85, "refractive_index_at_589_nm": 2.28, "refractive_index_at_589_nm_by_polarisation": {"along a": 2.29, "along b": 2.29, "along c": 2.26}, "birefringence_at_long_wavelengths": 0.026, "birefringence_at_589_nm": 0.029, "abbe_number": 21, "onset_of_direct_absorption_at_1_per_μm_eV": 4.13, "onset_above_band_gap_eV": 0.26, "onset_of_direct_absorption_at_10_per_μm_eV": 4.38, "direct_absorption_at_589_nm_per_μm": 0, "efficiency_of_an_ideal_solar_cell_0.5_μm_thick_by_direct_absorption_percent": 0.0}, "ground_state": {"method": "r²SCAN", "program": "dft", "energy_above_hull_meV_per_atom": 13, "magnetic_order": "none"}, "notes_on_the_results": {"notes": ["Every transition is moved up by 1.14 eV, which makes the least direct gap 3.93 eV, as in HSE06. The band gap in HSE06 is 3.88 eV, and without phonons nothing is absorbed between the two.", "The transition across r²SCAN's least direct gap, at Γ, is weak: its Kane energy 2|p|²/m is 0.06 eV, as a mean over polarisations (0.00 along a, 0.18 along b and 0.00 along c). That is summed over the 2 transitions within about 0.03 eV of the lowest. The first transition at that point whose mean Kane energy is 1 eV or more lies 0.28 eV higher.", "The polarisations' onsets lie close together: their spread, from where one reaches 1 per μm to where all do, is 0.06 eV.", "Up to 11 eV, the mean ε₂, smoothed, has peaks of 9.1 at 6.0 eV and 5.1 at 9.5 eV."]}, "run_times": {"this_property": ["HSE06 single point with band energies (20 atoms, 54 k-points, bands at 6 k-points): 39 s on 16 vCPUs (AMD EPYC).", "r²SCAN single point with independent-particle optics, 2 runs (20 atoms, 72 k-points): 46 s (1 k-point for the optics, 70 empty bands) and 12 min (94 empty bands) on 4 vCPUs (AMD EPYC).", "Together these used 60 vCPU-minutes."]}}